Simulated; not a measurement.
{"material": "MoSe₂ on SnS₂", "family": "stacked monolayers of unlike semiconductors", "design": {"first": "SnS2", "second": "MoSe2"}, "what": "The band offsets of one monolayer on another. The barrier for an electron is the second sheet's conduction edge less the first's, and for a hole the first's valence edge less the second's. Where a sheet's two faces are of different elements, the one named last faces the other sheet. A polar sheet's free structure may be given either way up. No sheet's stability was tested. Structures are Cartesian, in Å.", "method": "Each free sheet is relaxed in r²SCAN+rVV10 within its structure type, after a rough relaxation in PBEsol. Its band edges against the vacuum are HSE06's, with r²SCAN's shift by spin–orbit coupling. A slightly strained common cell, relaxed in r²SCAN+rVV10, adds the dipole that joining makes. It stands for a twisted or incommensurate stack, on which the spacing and binding depend. The sheets' mixing of states and screening of each other are left out, as are excitons, and an alloy is one ordered cell. All is in VASP, without spin polarisation.", "check_against_measurements": {"summary": "No barrier for electrons was scored against a measurement in this family. Five between dichalcogenides of Mo, W or Pt were missed by 0.07 eV on average (Baranowski 2017, Li 2021, Catanzaro 2023, Zhao 2024, Zhang 2025). The one that was found for another sheet, from MoS₂ into BN, is converted from two measurements for holes that disagree (Xing 2020, Huberich 2026), and the calculation is 1.3 eV under their mean. The barrier for holes failed its check, mostly through doubtful measurements that it missed by up to 2.8 eV, as from WSe₂ into SnS₂ (Zribi 2019). It was 0.4 to 0.5 eV too small into BN from three dichalcogenides (Ulstrup 2019, Sushko 2020, Magorrian 2022), and 0.4 too large from MoSe₂ into PbI₂ (Xiao 2020). From WS₂ into GaS it is 0.97 eV, against 0.58 for stoichiometric GaS and 0.92 for a sulphur-poor film (Lu 2021). The least change below is a guess from those misses. No binding energy was checked.", "properties": {"barrier for electrons": {"bar": "unchecked", "least_change_taken_as_resolved": "0.6 eV"}}, "failed": {"barrier for holes": "an error in a change of 1.12 eV, against a bar of 0.35 and 1.07 for predicting no change, mostly through three doubtful measurements among nine"}}, "first": {"name": "SnS2", "formula": "SnS2", "structure_type": "octahedra, like CdI₂", "edges_against_the_facing_vacuum_eV": {"r2SCAN": {"valence": -7.094, "conduction": -5.125}, "HSE06": {"valence": -7.396, "conduction": -4.936}, "HSE06_with_spin_orbit_shift": {"valence": -7.391, "conduction": -4.934}}, "edges_in_this_cell's_zone": ["0.28 Å⁻¹ from Γ", "M"], "gap_eV": 2.457, "least_direct_gap_eV": 2.74, "vacuum_rise_from_far_to_facing_side_eV": 0.0, "before_relaxing": {"symbols": ["S", "Sn", "S"], "cell": [[3.4892, 0.0, 0.0], [-1.7446, 3.021736, 0.0], [0.0, 0.0, 16.753491]], "positions": [[-0.0, 2.014491, 7.0], [0.0, 0.0, 8.376745], [1.7446, 1.007245, 9.753491]]}, "relaxed": {"symbols": ["S", "Sn", "S"], "cell": [[3.656027, 0.0, 0.0], [-1.828014, 3.166213, 0.0], [0.0, 0.0, 16.933342]], "positions": [[-0.0, 2.110808, 7.0], [-0.0, 0.0, 8.466671], [1.828014, 1.055404, 9.933342]]}}, "second": {"name": "MoSe2", "formula": "MoSe2", "structure_type": "trigonal prisms, like MoS₂", "edges_against_the_facing_vacuum_eV": {"r2SCAN": {"valence": -5.551, "conduction": -3.987}, "HSE06": {"valence": -5.744, "conduction": -3.84}, "HSE06_with_spin_orbit_shift": {"valence": -5.643, "conduction": -3.849}}, "edges_in_this_cell's_zone": ["K", "K"], "gap_eV": 1.795, "least_direct_gap_eV": 1.795, "vacuum_rise_from_far_to_facing_side_eV": 0.0, "before_relaxing": {"symbols": ["Se", "Mo", "Se"], "cell": [[3.3536, 0.0, 0.0], [-1.6768, 2.904303, 0.0], [0.0, 0.0, 17.349461]], "positions": [[-0.0, 1.936202, 7.0], [0.0, 0.0, 8.674731], [-0.0, 1.936202, 10.349461]]}, "relaxed": {"symbols": ["Se", "Mo", "Se"], "cell": [[3.307754, 0.0, 0.0], [-1.653877, 2.864599, 0.0], [0.0, 0.0, 17.318361]], "positions": [[-0.0, 1.909733, 7.0], [-0.0, 0.0, 8.65918], [-0.0, 1.909733, 10.318361]]}}, "alignment": "type II, with electrons in SnS₂ and holes in MoSe₂, 0.73 eV apart", "barriers_from_first_into_second_eV": {"electron": 1.063, "hole": -1.725}, "stack": {"principal_strains": [[0.013, 0.013], [-0.0125, -0.0125]], "spacing_A": 3.465, "rigid_binding_meV_per_A2": 14.74, "rise_of_second_sheet_by_the_dipole_eV": -0.022, "before_relaxing": {"symbols": ["S", "Sn", "S", "S", "Sn", "S", "S", "Sn", "S", "S", "Sn", "S", "S", "Sn", "S", "S", "Sn", "S", "S", "Sn", "S", "Se", "Mo", "Se", "Se", "Mo", "Se", "Se", "Mo", "Se", "Se", "Mo", "Se", "Se", "Mo", "Se", "Se", "Mo", "Se", "Se", "Mo", "Se", "Se", "Mo", "Se", "Se", "Mo", "Se"], "cell": [[9.7989, 0.0, 0.0], [4.899451, 8.486097, 0.0], [0.0, 0.0, 23.590703]], "positions": [[9.7989, 5.657399, 7.0], [11.198743, 7.273797, 8.466671], [9.098979, 7.677898, 9.933342], [9.098979, 2.0205, 7.0], [10.498821, 3.636899, 8.466671], [8.399057, 4.040999, 9.933342], [6.299293, 4.445099, 7.0], [7.699136, 6.061498, 8.466671], [5.599372, 6.465598, 9.933342], [5.599371, 0.8082, 7.0], [6.999214, 2.424599, 8.466671], [4.89945, 2.8287, 9.933342], [2.799686, 3.2328, 7.0], [4.199529, 4.849198, 8.466671], [11.898664, 5.253299, 9.933342], [6.999215, 8.081998, 7.0], [3.499607, 1.2123, 8.466671], [1.399843, 1.6164, 9.933342], [13.298507, 6.869698, 7.0], [0.0, 0.0, 8.466671], [7.699135, 0.404101, 9.933342], [5.209451, 4.884498, 16.590703], [3.5763, 5.827398, 14.931523], [5.209451, 4.884498, 13.272342], [8.47575, 4.884498, 16.590703], [6.8426, 5.827398, 14.931523], [8.47575, 4.884498, 13.272342], [11.74205, 4.884498, 16.590703], [10.1089, 5.827398, 14.931523], [11.74205, 4.884498, 13.272342], [3.5763, 2.055799, 16.590703], [1.94315, 2.998699, 14.931523], [3.5763, 2.055799, 13.272342], [6.8426, 2.055799, 16.590703], [5.20945, 2.998699, 14.931523], [6.8426, 2.055799, 13.272342], [10.1089, 2.055799, 16.590703], [8.47575, 2.998699, 14.931523], [10.1089, 2.055799, 13.272342], [6.842601, 7.713197, 16.590703], [0.31, 0.17, 14.931523], [6.842601, 7.713197, 13.272342], [10.108901, 7.713197, 16.590703], [3.5763, 0.17, 14.931523], [10.108901, 7.713197, 13.272342], [13.375201, 7.713197, 16.590703], [6.8426, 0.17, 14.931523], [13.375201, 7.713197, 13.272342]]}, "relaxed": {"symbols": ["S", "Sn", "S", "S", "Sn", "S", "S", "Sn", "S", "S", "Sn", "S", "S", "Sn", "S", "S", "Sn", "S", "S", "Sn", "S", "Se", "Mo", "Se", "Se", "Mo", "Se", "Se", "Mo", "Se", "Se", "Mo", "Se", "Se", "Mo", "Se", "Se", "Mo", "Se", "Se", "Mo", "Se", "Se", "Mo", "Se", "Se", "Mo", "Se"], "cell": [[9.7989, 0.0, 0.0], [4.899451, 8.486097, 0.0], [0.0, 0.0, 23.720959]], "positions": [[9.797876, 5.657328, 7.0], [11.198549, 7.274896, 8.452549], [9.092862, 7.675467, 9.905394], [9.100406, 2.018333, 7.001862], [10.498818, 3.636047, 8.451888], [8.399974, 4.034492, 9.903704], [6.299276, 4.445487, 7.00226], [7.69829, 6.061929, 8.452913], [5.598327, 6.466824, 9.910192], [5.598123, 0.808329, 7.00274], [6.999288, 2.424424, 8.4545], [4.901612, 2.830164, 9.911731], [2.800368, 3.232899, 7.002317], [4.200467, 4.849401, 8.453474], [11.899301, 5.258598, 9.898499], [6.997371, 8.081669, 7.000775], [3.498938, 1.211982, 8.454022], [1.4051, 1.615232, 9.907537], [13.29979, 6.871154, 7.001519], [0.00015, -0.000726, 8.453622], [7.697392, 0.406182, 9.909048], [5.2096, 4.884023, 16.718224], [3.577267, 5.826238, 15.046121], [5.208398, 4.881889, 13.367555], [8.474793, 4.885119, 16.719895], [6.841518, 5.828858, 15.044212], [8.476454, 4.890258, 13.375878], [11.742385, 4.883919, 16.720959], [10.109567, 5.828469, 15.049471], [11.740535, 4.880819, 13.381331], [3.576654, 2.055249, 16.718421], [1.942144, 2.996346, 15.047125], [3.57435, 2.053882, 13.368004], [6.842223, 2.056128, 16.718017], [5.208916, 2.997915, 15.042994], [6.842542, 2.057412, 13.365966], [10.107998, 2.055378, 16.718982], [8.474298, 3.000279, 15.045315], [10.103915, 2.058331, 13.37153], [6.842528, 7.713635, 16.717836], [0.310118, 0.169948, 15.043114], [6.844057, 7.714524, 13.366665], [10.109491, 7.714299, 16.719463], [3.57715, 0.16974, 15.043831], [10.11528, 7.713512, 13.373736], [13.375881, 7.713282, 16.718462], [6.845076, 0.170792, 15.044447], [13.376645, 7.70988, 13.369124]]}}, "run_times": ["r²SCAN+rVV10 relaxation of a free sheet in VASP, on 9×9 k-points (3 atoms): 256 s on 16 vCPUs (AMD EPYC).", "r²SCAN and HSE06 bands of a free sheet in VASP, on 18×18 k-points, 2 runs (3 atoms): 174 to 258 s each on 16 vCPUs (Intel Xeon).", "r²SCAN bands of a free sheet with spin–orbit coupling in VASP, on 36×36 k-points, 2 runs (3 atoms): 240 to 449 s each on 16 vCPUs (Intel Xeon).", "r²SCAN+rVV10 relaxation of a free sheet in VASP, on 10×10 k-points (3 atoms): 293 s on 16 vCPUs (Intel Xeon).", "r²SCAN+rVV10 search for the stack's spacing in VASP, on 3×3 k-points (48 atoms): 2,203 s on 16 vCPUs (AMD EPYC).", "r²SCAN+rVV10 relaxation of the stack in VASP, on 3×3 k-points (48 atoms): 1,679 s on 16 vCPUs (AMD EPYC).", "r²SCAN+rVV10 energy and dipole of the stack in VASP, on 3×3 k-points (48 atoms): 851 s on 16 vCPUs (Intel Xeon).", "r²SCAN+rVV10 energy and dipole of the stack's lower sheet in VASP, on 3×3 k-points (21 atoms): 447 s on 16 vCPUs (AMD EPYC).", "r²SCAN+rVV10 energy and dipole of the stack's upper sheet in VASP, on 3×3 k-points (27 atoms): 484 s on 16 vCPUs (AMD EPYC)."]}